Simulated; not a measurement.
{"formula": "MnAuSe2", "space_group": "Ibam", "property": "altermagnetism and spin splitting", "method": {"name": "r²SCAN+rVV10", "program": "dft", "known_error": "Its classing of a given order agreed with a second analysis for all 137 antiferromagnets in our tests, so it is as sure as the calculated order and structure."}, "notes": ["The values leave out spin–orbit coupling.", "The remaining notes are on the crystal's structure and ground state.", "Without a U, r²SCAN+rVV10 can turn an insulating sulfide or selenide with moments into a metal, as r²SCAN did GaV₄S₈ in our tests, though most such metals had no gap in HSE06 either.", "r²SCAN+rVV10 can give a metal moments that are too large, or that the real one lacks, and can choose the wrong order."], "structure": {"cell": {"a": 5.317, "b": 11.344, "c": 6.151}, "sites": [["Mn", "4a", 0, 0, 0.25], ["Au", "4d", 0.5, 0, 0], ["Se", "8j", 0.1606, 0.1473, 0]], "relaxed_in": "r²SCAN+rVV10", "starting_structure": "a calculated one from the Alexandria database"}, "values": {"is_altermagnet": false, "largest_spin_moment_within_a_sphere_μB": 3.53}, "ground_state": {"method": "r²SCAN+rVV10", "program": "dft", "energy_above_hull_meV_per_atom": 79, "magnetic_order": "antiferromagnetic"}, "notes_on_the_results": {"notes": ["In the calculated order, spins are opposed in all of the Mn–Mn pairs at 3.08 Å. The real crystal's pattern can be another.", "It isn't an altermagnet, since a translation takes one spin's atoms to the other's, which makes the two spins' bands the same at every k-point. None of the orders that were searched is one.", "The remaining notes are on the crystal's structure and ground state.", "The crystal's relaxation began in space group C2/c with 8 atoms in the primitive cell, and ended within 0.03 Å of the higher symmetry of space group Ibam."]}}